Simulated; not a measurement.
{"formula": "CaOsSi", "space_group": "P4/nmm", "property": "plasma frequency and Fermi velocity", "method": {"name": "r²SCAN", "program": "The DFT code and BoltzTraP2 26.3.1", "known_error": "In our tests on 28 metals, its plasma frequencies missed the measured ones by 13% in the median and were mostly too high, most of all in the magnets Fe and FeSn, at 1.7 and 2.6 times the measured."}, "notes": ["BoltzTraP2 interpolated the bands from 168 irreducible k-points. The sums over the Fermi surface are at 300 K, without spin–orbit coupling. The plasma frequency is Drude's, unscreened. All electrons are taken to have one mean free path λ, which isn't calculated. Correlations that make electrons heavier are left out."], "values": {"plasma_frequency_eV": 2.48, "rms_fermi_velocity_1e5_m_per_s": 3.52, "resistivity_times_mean_free_path_1e-16_ohm_m2": 29.5, "lowest_plasma_frequency_eV": 1.11, "highest_plasma_frequency_eV": 2.93, "resistivity_times_mean_free_path_along_best_axis_1e-16_ohm_m2": 21.5, "resistivity_times_mean_free_path_along_worst_axis_1e-16_ohm_m2": 116}, "structure": {"origin_choice": 2, "cell": {"a": 4.243, "c": 6.746}, "sites": [["Ca", "2c", 0.25, 0.25, 0.3207], ["Os", "2a", 0.75, 0.25, 0], ["Si", "2c", 0.25, 0.25, 0.8306]], "relaxed_in": "r²SCAN", "starting_structure": "a calculated one from the Open Quantum Materials Database"}, "ground_state": {"method": "r²SCAN", "program": "dft", "energy_above_hull_meV_per_atom": 0, "magnetic_order": "none"}, "notes_on_the_results": {"notes": ["The plasma frequency is 2.93 eV in the ab plane and 1.11 along c, with a root mean square of 2.48. On their own k-mesh, these sums have 0.38 states per eV and atom at the Fermi level.", "The resistivity times λ is 21.5 × 10⁻¹⁶ Ω m² in the ab plane and 116 along c, with a harmonic mean of 29.5."]}, "run_times": {"this_property": ["r²SCAN single point with band energies, 2 runs (6 atoms, 384 k-points): 22 s (bands at 75 k-points) and 22 s (bands at 168 k-points) on 4 vCPUs (Intel Xeon).", "r²SCAN single point with band energies (6 atoms, 384 k-points, bands at 320 k-points): 7 s on 16 vCPUs (Intel Xeon).", "BoltzTraP2, band interpolation and Boltzmann transport, 2 runs (6 atoms, 6 bands): 3 s (168 irreducible k-points) and 6 s (75 irreducible k-points) on 4 vCPUs (Intel Xeon).", "Together these used 5.4 vCPU-minutes."]}}